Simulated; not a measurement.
{"formula": "Y2Pt2Al", "space_group": "C2/c", "property": "plasma frequency and Fermi velocity", "method": {"name": "r²SCAN", "program": "The DFT code and BoltzTraP2 26.3.1", "known_error": "In our tests on 28 metals, its plasma frequencies missed the measured ones by 13% in the median and were mostly too high, most of all in the magnets Fe and FeSn, at 1.7 and 2.6 times the measured."}, "notes": ["BoltzTraP2 interpolated the bands from 2108 irreducible k-points. The sums over the Fermi surface are at 300 K, without spin–orbit coupling. The plasma frequency is Drude's, unscreened. All electrons are taken to have one mean free path λ, which isn't calculated. Correlations that make electrons heavier are left out."], "values": {"plasma_frequency_eV": 3.13, "rms_fermi_velocity_1e5_m_per_s": 3.42, "resistivity_times_mean_free_path_1e-16_ohm_m2": 18.8, "lowest_plasma_frequency_eV": 2.51, "highest_plasma_frequency_eV": 3.72, "resistivity_times_mean_free_path_along_best_axis_1e-16_ohm_m2": 14.3, "resistivity_times_mean_free_path_along_worst_axis_1e-16_ohm_m2": 24.4}, "structure": {"cell": {"a": 9.785, "b": 5.553, "c": 7.873, "beta": 103.82}, "sites": [["Y", "8f", 0.1505, 0.1425, 0.1507], ["Pt", "8f", 0.1298, 0.3661, 0.5021], ["Al", "4e", 0, 0.6427, 0.25]], "relaxed_in": "r²SCAN", "starting_structure": "a calculated one from the Alexandria database"}, "ground_state": {"method": "r²SCAN", "program": "dft", "energy_above_hull_meV_per_atom": 55, "magnetic_order": "none"}, "notes_on_the_results": {"notes": ["The plasma frequency is 3.72 eV at 2° from c, 3.03 along b and 2.51 at 2° from the normal to the bc plane, with a root mean square of 3.13. On their own k-mesh, these sums have 0.67 states per eV and atom at the Fermi level.", "The resistivity times λ is 14.3 × 10⁻¹⁶ Ω m² at 4° from c, 20.7 along b and 24.4 at 4° from the normal to the bc plane, with a harmonic mean of 18.8."]}, "run_times": {"this_property": ["r²SCAN single point with band energies, 8 runs (10 atoms, 200 k-points): from 6 s (bands at 115 k-points) to 36 s (bands at 1,054 k-points) on 16 vCPUs (AMD EPYC), summing to 2.9 min.", "BoltzTraP2, band interpolation and Boltzmann transport, 4 runs (10 atoms, 7 bands): from 3 s (115 irreducible k-points) to 18 s (2,108 irreducible k-points) on 4 vCPUs (Intel Xeon), summing to 29 s.", "Together these used 48 vCPU-minutes."]}}